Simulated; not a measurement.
{"step": "CH2C(O)O* + O* → CHC(O)O* + OH*", "face": "Ir(100)", "about": "Part of a network of reactions for the thermal atomic layer deposition of Ir on itself. The slab was cut from the crystal at rev-vdW-DF2's lattice (a = 3.859 Å), and is 7.7 Å thick, with its lowest 60% of atoms held. In rev-vdW-DF2 its surface energy is 22% above that of the lowest face that was tried, (111). In rev-vdW-DF2's tests of this slab with Cl, CO and an adatom, a finer k-mesh than the energies' moved an energy of adsorption by up to 0.009 eV (0.5%), a wider cell (where the site was the same) by 0.02 eV (0.9%), and more held layers by 0.06 eV (3.3%), where the percentages are of those energies' mean size. This face is as it was cut. A real clean Ir(100) takes on a denser, nearly hexagonal top layer, which many adsorbates undo, and which wasn't calculated.", "method": "Plane-wave PAW DFT in our DFT code. rev-vdW-DF2 made the structures and vibrations, from starts that learned potentials proposed, and r²SCAN+rVV10, optB88-vdW and RPBE are single points on those structures. optB88-vdW is close kin to rev-vdW-DF2, so their agreement shows little, and RPBE has no dispersion, so it binds large fragments too weakly. A star marks what is adsorbed. Each fragment is alone in its cell on a clean face, where a film that grows is crowded and rough. Energies are electronic, with no zero-point energy unless they say so. The slab is Ir80, with its lowest 48 atoms held, in a cell of 1.19 nm² by 25 Å, with a dipole correction. Its k-mesh is 2×2 shifted for structures and 3×3 shifted for energies, which are extrapolated from a Gaussian smearing of 0.2 eV. Each energy had a search for lower electronic states. rev-vdW-DF2's also tested for a magnet, and the other methods have spin only where it found one. Wavenumbers are with the slab held still, so by the reduced mass the stretch of a bond to one of its atoms is too low, by up to about half where that atom is much the lighter. Reactants and products are each at their lowest found, and apart, from runs that aren't among those timed here. Atoms count as bonded within 1.22 times the sum of their covalent radii plus 0.1 Å, and hollows of different stacking aren't told apart.", "search": "The learned potential PET-MAD began 18 scans and 40 guesses with the bonds half made, and refined the lowest, which it also tried at 24 other places. Another learned potential climbed from 32 copies of the lowest tops. DFT tried 2 of the lowest paths, and a lower one may exist. Moves between sites and conformers are taken to be faster than the step. One calculator jumped between all these structures, which is the likely cause of any warning on its trajectory's energy.", "known_errors": ["Against 15 barriers of small molecules on Ru, Rh, Ir and NiAl, derived from measurements (three are those of functionals that match molecular beams, one of them RPBE), the mean absolute error was 0.41 eV (46% of the mean size) in rev-vdW-DF2, 0.50 (55%) in r²SCAN+rVV10, 0.35 (39%) in optB88-vdW and 0.16 (18%) in RPBE. On average rev-vdW-DF2 put the 7 from the gas 0.56 eV (77%) too low, the 5 splittings on the surface 0.29 eV (31%) too low and the 3 recombinations 0.28 eV (22%) too high. In rev-vdW-DF2, 29 differences between them of over 0.2 eV (0.87 on average) were 58% off, and 86% had the right sign. So rev-vdW-DF2 missed our pass mark (0.2 eV and 25%, with differences under 50% off and 85% right in sign). RPBE met it. Trends between faces are barely tested. No measured case had a halogen, a precursor or a large ligand, or was on Mo or a silicide.", "A random 162 steps were searched again on PET-MAD alone, about three times as hard and from another seed. In rev-vdW-DF2 its top was over 0.1 eV lower (about 14% of a typical barrier) in 24, and that much higher in 11. Only 10 of the lower ones were converged saddles that lead to the products, and those were at most 0.5 eV lower.", "As a test of the program alone, VASP made r²SCAN+rVV10 single points on the same structures for 1099 steps of smaller fragments without spin. Its barriers differed from our DFT code's by a mean 0.004 eV (0.6% of their mean size), and by at most 0.03."], "outcome": "The top is a saddle that was converged on DFT's forces, with a negative curvature along its mode. DFT relaxations from its two sides gave the structures before and after it. Those could stop at 0.05 eV/Å, so either may be a shelf and no true minimum.", "top_above_the_reactants_eV": {"rev-vdW-DF2": 1.17, "r²SCAN+rVV10": 1.24, "optB88-vdW": 1.24, "RPBE": 1.26, "range": "0.09 eV, 7% of their mean size (0.07 eV without RPBE)"}, "reaction_energy_eV": {"rev-vdW-DF2": -0.24, "r²SCAN+rVV10": -0.24, "optB88-vdW": -0.21, "RPBE": -0.41, "range": "0.20 eV, 73% of their mean size (0.03 eV without RPBE)", "signs": "agree"}, "rates": {"about": "By transition-state theory, at kT/h over the highest in free energy of the top and the two sides, with no tunnelling, diffusion or count of equivalent paths. Where two fragments meet, a constant is per site, and is to be multiplied by both coverages. The adsorbate's atoms vibrate harmonically on a rigid slab, with imaginary modes and those under 50 cm⁻¹ raised to that, which understates the entropy of what is loosely bound.", "°C": [200, 300, 400], "forward": {"rev-vdW-DF2_zero_point_change_to_the_top_eV": -0.16, "rev-vdW-DF2_prefactor_over_the_top_at_300_°C_per_s": "4.1e+12", "log10_rate_constant_per_s": {"rev-vdW-DF2": [1.8, 3.8, 5.1], "r²SCAN+rVV10": [1.1, 3.1, 4.6], "optB88-vdW": [1.1, 3.2, 4.6], "RPBE": [0.9, 3.0, 4.5], "range": [0.9, 0.8, 0.6], "range_without_RPBE": [0.7, 0.7, 0.5]}}, "backward": {"rev-vdW-DF2_zero_point_change_to_the_top_eV": -0.16, "rev-vdW-DF2_prefactor_over_the_top_at_300_°C_per_s": "1.3e+12", "log10_rate_constant_per_s": {"rev-vdW-DF2": [-1.3, 1.1, 2.7], "r²SCAN+rVV10": [-2.1, 0.4, 2.2], "optB88-vdW": [-1.7, 0.7, 2.4], "RPBE": [-4.1, -1.2, 0.8], "range": [2.8, 2.3, 1.9], "range_without_RPBE": [0.8, 0.7, 0.5]}}}, "in_rev-vdW-DF2": {"apart": {"CH2C(O)O*": "C to 1 Ir; O to 1 Ir; O to 2 Ir", "O*": "O to 2 Ir", "CHC(O)O*": "C to 2 Ir; O to 2 Ir", "OH*": "O to 2 Ir"}, "along_the_path": {"before": {"eV_against_the_top_on_the_structures_mesh": -1.13, "parting_C1–H3_Å": 1.09, "forming_H3–O7_Å": 2.36, "bonded": "C to 1 Ir; O to 1 Ir; O to 2 Ir (×2)"}, "top": {"eV_against_the_top_on_the_structures_mesh": 0.0, "parting_C1–H3_Å": 1.51, "forming_H3–O7_Å": 1.17, "bonded": "C to 1 Ir; O to 1 Ir; O to 2 Ir (×2)"}, "after": {"eV_against_the_top_on_the_structures_mesh": -0.3, "parting_C1–H3_Å": 2.31, "forming_H3–O7_Å": 0.98, "bonded": "C to 1 Ir; O to 1 Ir; O to 2 Ir (×2)"}}, "at_the_top": {"bonds_to_the_slab_Å": {"C1–Ir(s)": [2.03], "O5–Ir(s)": [2.12], "O6–Ir(s)": [2.15, 2.19], "O7–Ir(s)": [2.04, 2.05]}, "own_bonds_Å": {"C1–H2": 1.1, "C1–C4": 1.45, "C4–O5": 1.29, "C4–O6": 1.35, "H3–O7": 1.17}, "bader_charge_e": -1.38, "bader_charges_e": {"C1": -0.29, "H2": 0.09, "H3": 0.45, "C4": 1.26, "O5": -1.03, "O6": -0.99, "O7": -0.87}, "work_function_eV": {"clean": 5.81, "with_it": 5.74}, "d_band_centre_of_the_bonded_atoms_when_clean_eV": -2.02, "largest_move_of_a_slab_atom_Å": 0.13, "wavenumbers_cm-1": "1296i 164 200 245 299 330 336 413 474 529 535 624 650 740 851 1033 1140 1196 1285 1304 3011", "structure_Å": "C1 0.00 0.00 2.00; H2 -0.84 0.12 2.70; H3 0.70 1.33 1.89; C4 0.61 -1.31 1.94; O5 -0.05 -2.41 2.12; O6 1.92 -1.41 1.62; O7 0.90 2.43 1.54; Ir(s) -0.47 -0.04 0.03; Ir(s) -0.48 -2.86 0.10; Ir(s) 2.35 -2.87 0.04; Ir(s) 2.38 -0.06 0.01; Ir(s) -0.49 2.68 0.07; Ir(s) 2.34 2.65 0.10"}}, "run_times": ["a search for a fragment's poses with the learned potential PET-MAD (86 atoms): 706 s on 16 vCPUs (Intel Xeon).", "a search for a step's saddles with the learned potential PET-MAD (87 atoms): 1,308 s on 16 vCPUs (Intel Xeon).", "rev-vdW-DF2 search for a saddle and its ends in our DFT code, with the learned potential PET-MAD choosing the steps (87 atoms): 744 s on 16 vCPUs (AMD EPYC).", "rev-vdW-DF2 relaxation of a slab in our DFT code (80 atoms): 58 s on 16 vCPUs (Intel Xeon).", "rev-vdW-DF2 single point on a slab in our DFT code, with a search for lower electronic states, 3 runs (80 to 87 atoms): 29 to 1,475 s each on 16 vCPUs (AMD EPYC, Intel Xeon).", "r²SCAN+rVV10 single point on a slab in our DFT code, with a search for lower electronic states, 2 runs (80 to 87 atoms): 193 to 459 s each on 16 vCPUs (AMD EPYC, Intel Xeon).", "optB88-vdW single point on a slab in our DFT code, with a search for lower electronic states, 2 runs (80 to 87 atoms): 49 to 149 s each on 16 vCPUs (AMD EPYC, Intel Xeon).", "RPBE single point on a slab in our DFT code, with a search for lower electronic states, 2 runs (80 to 87 atoms): 56 to 57 s each on 16 vCPUs (AMD EPYC).", "searches for saddles and their ends with a learned potential, and not DFT (87 atoms): 17 s on one shared H100.", "rev-vdW-DF2 force constants of an adsorbate by finite differences in our DFT code, 2 runs (87 atoms): 561 to 736 s each on 16 vCPUs (AMD EPYC, Intel Xeon)."]}